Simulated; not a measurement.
{"formula": "Ba2MgC6O6N6", "space_group": "R-3", "property": "point defect", "of": {"defect": "O on N's site"}, "method": {"name": "DD-RSH-CAM supercell at one k-point, with the atoms held where r²SCAN left them after a search in PBEsol, and corrected for its size", "program": "VASP 6.6.1, with our DFT code for the band gap and the permittivities, and pydefect 0.10.1 for the correction"}, "notes": ["Charges from +1 to −3 were calculated, in a supercell of 84 atoms whose images lie 9.9 Å apart. There, at one mean-value k-point, away from Γ, VASP relaxed 18 defect structures with PBEsol, and then, with r²SCAN, the best at each charge that the defect held. A relaxation stops, often at its first step in the second functional, once it is predicted to gain under 4 meV more in the first or 8 meV in the second, and that gain is counted. One that runs out of steps may have up to 50 meV left. The size correction (after Kumagai and Oba) uses a static permittivity of 6.9 to 8.7 by axis.", "VASP then ran DD-RSH-CAM on four of the defect's structures and on the perfect cell, with the atoms held. Those are the states that were stable in r²SCAN or might become so, and the hybrid hasn't tested any other charge. The valence-band top is the perfect cell's highest level, moved by r²SCAN's step from its k-point to the true top, and the gap of 7.4 eV is DD-RSH-CAM's by our DFT code. DD-RSH-CAM's share of exact exchange falls from 100% at short range to 30% at long range, which is the inverse of the crystal's electronic permittivity, and is half way between at 0.3 Å.", "Only the nearest neighbours are listed, so longer bonds may be left out.", "The remaining notes are on the crystal's structure and ground state.", "The gap in r²SCAN is typically 20 to 30% too narrow, by our tests."], "caution": "Some of these results are doubtful; see the notes after them.", "structure": {"cell": {"a": 6.986, "c": 16.975}, "sites": [["Ba", "6c", 0, 0, 0.216], ["Mg", "3a", 0, 0, 0], ["C", "18f", 0.0583, 0.2121, 0.5896], ["O", "18f", 0.0265, 0.7772, 0.0778], ["N", "18f", 0.0595, 0.219, 0.4101]], "relaxed_in": "r²SCAN", "starting_structure": "a measured one from the Crystallography Open Database"}, "values": {"host_band_gap_eV": 7.36, "stable_charges": [1, -1, -2], "transition_levels": [{"charges": "+1/-1", "above_valence_band_eV": 5.31, "below_conduction_band_eV": 2.04}, {"charges": "-1/-2", "above_valence_band_eV": 7.22, "below_conduction_band_eV": 0.14}]}, "ground_state": {"method": "r²SCAN", "program": "our DFT code", "energy_above_hull_meV_per_atom": 2, "magnetic_order": "none"}, "notes_on_the_results": {"notes": ["As the Fermi level rises through the gap, the defect's charge goes from +1 to −1, then −2. (+1/−1) lies 5.31 eV above the valence-band top and 2.04 eV below the conduction-band bottom. It takes more than one electron at once (negative U), and there the charge 0 lies 0.12 eV higher. (−1/−2) lies 7.22 eV above the valence-band top and 0.14 eV below the conduction-band bottom.", "Counting from the valence-band top, the study from r²SCAN's energies, in HSE06's gap of 5.7 eV, has (+1/0) at 4.18 eV; (0/−1) at 4.19 eV. That puts (+1/0) 1.52 eV and (0/−1) 1.51 eV below HSE06's conduction-band bottom.", "At a charge of +1, it has 2 C at 1.39 Å, where N had 2 C at 1.35 Å. At a charge of −1, it has 1 C at 1.27 Å, where N had 2 C at 1.35 Å (of which 1 C is now 2.45 Å away), and lies 0.8 Å off the site. At a charge of −2, with one unpaired electron and 47% of the atoms' spin on two C, it has 1 C at 1.28 Å, where N had 2 C at 1.35 Å (of which 1 C is now 2.47 Å away), and lies 0.9 Å off the site.", "At a charge of −1, DD-RSH-CAM leaves a force of 1.5 eV/Å, net of any in the perfect cell, on an atom, so that state might gain up to some tenths of an eV by relaxing.", "That near the conduction-band bottom, and at so high a charge, (−1/−2) may not lie in the gap at all, given the error of the correction for the cell's size.", "In the study in r²SCAN, the last electron at a charge of −2 is bound hardly more deeply, if at all, than one that traps itself in the perfect crystal, which gains 0.45 eV with its self-interaction avoided. So it may belong or pass to the host, and that charge may not be stable. In our tests on nine oxides of Zn, Cd or main-group metals, DD-RSH-CAM's gap was always wider than the measured one, by 0.7 eV on average. So this gap may be too wide, and levels may lie nearer one edge or both than is given."], "on_the_method": {"known_error": "This sort of defect wasn't checked systematically, but donors' levels deeper than 0.1 eV were 0.4 eV from measured ones on average, and anion vacancies' 0.2 eV."}}, "run_times": {"this_property": ["Our DFT code, r²SCAN DFPT permittivity and Born charges with their ground state (21 atoms, 50 k-points, further k-points of its own for the field's response): 9 s on 16 vCPUs (AMD EPYC).", "Our DFT code, RPA@r²SCAN dielectric matrix at one q-point with its ground state (21 atoms, 4 k-points, 998 empty bands, 150 eV screening cutoff): 19 s on 16 vCPUs (AMD EPYC).", "Our DFT code, DD-RSH-CAM single point (21 atoms, 3×3×3 k-mesh): 35 s on 16 vCPUs (AMD EPYC).", "Our DFT code, DD-RSH-CAM's screened stand-in single point with band energies (21 atoms, 3×3×3 k-mesh, bands at 2 k-points): 38 s on 16 vCPUs (AMD EPYC).", "Our DFT code, r²SCAN single point (21 atoms, 50 k-points): 9 s on 4 vCPUs (AMD EPYC).", "Our DFT code, HSE06 single point with band energies (21 atoms, 3×3×3 k-mesh, bands at 2 k-points): 35 s on 16 vCPUs (AMD EPYC).", "Our DFT code, r²SCAN single point with band energies (21 atoms, 98 k-points, bands at 4 k-points): 12 s on 4 vCPUs (AMD EPYC).", "Our DFT code, r²SCAN DFPT Γ-point phonons, permittivity and Born charges with their ground state (21 atoms, 50 k-points, further k-points of its own for the field's response): 28 s on 16 vCPUs (AMD EPYC).", "pydefect, finite-size charge corrections, 21 runs: 2 to 3 s each on 4 vCPUs, summing to 53 s.", "Its runs, timed or not, include those on the perfect crystal, and the semilocal search for the defect's structures."]}}